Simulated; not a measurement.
{"formula": "FrEuSb", "space_group": "P4/nmm", "property": "electric field gradients and quadrupole couplings", "method": {"name": "r²SCAN+rVV10", "program": "dft", "known_error": "In our tests on 74 crystals, none a known magnet or with a U, 83 quadrupole couplings lay typically 10% from the measured ones, but small ones can be far off, and in four salts with nearly degenerate d orbitals Fe's Mössbauer splittings were mostly 1.6 to 3 times too large."}, "notes": ["The gradients are for atoms at rest. Vzz is the tensor's principal value of largest size. A coupling is the size of eQVzz/h, for the isotope's tabulated quadrupole moment Q (Stone, IAEA, INDC(NDS)-0833, 2021).", "Spin–orbit coupling is left out, which can move the gradients at and beside Eu and Sb. In our tests it moved some heavy elements' by next to nothing, and Bi's in Bi₂Se₃ by over half.", "We haven't compared a gradient at Eu with measurement, so the known error doesn't cover it.", "We haven't compared a gradient at Fr with measurement, so the known error doesn't cover it.", "The gradients are those of the magnetic state, whose order, uneven filling of the orbitals or slight distortion can give a site a gradient or an asymmetry that the structure's symmetry forbids. Where it makes a site's atoms differ, the largest is given. An NQR line leaves out the hyperfine field of that order, which would split it.", "The remaining notes are on the crystal's structure and ground state.", "Nearly all the compounds of Fr from which the hull is built are copies of like elements' compounds, so a missing competing phase is likelier than usual.", "r²SCAN can make the volume of a compound of divalent Eu 5% too small.", "r²SCAN puts europium's filled 4f states too high, so the real gap may be much wider than r²SCAN's.", "The ground state's two gaps alone don't show whether spin–orbit coupling has inverted the bands.", "With spin–orbit coupling a gap in r²SCAN+rVV10 is usually too narrow, unless the bands are inverted, so it needn't be nearer the real one than the gap without.", "r²SCAN+rVV10 can choose the wrong magnetic order, or give one to a crystal that really has none."], "values": {"sites": {"Fr": {"Vzz_1e21_V_per_m2": 0.44, "asymmetry": 0.0}, "Eu": {"Vzz_1e21_V_per_m2": 6.83, "asymmetry": 0.0, "isotope": "151Eu", "quadrupole_coupling_size_MHz": 149, "highest_NQR_line_MHz": 44.7}, "Sb": {"Vzz_1e21_V_per_m2": 5.02, "asymmetry": 0.0, "Vzz_axis": "along c", "isotope": "121Sb", "quadrupole_coupling_size_MHz": 65.9, "highest_NQR_line_MHz": 19.8}}}, "structure": {"origin_choice": 2, "cell": {"a": 5.565, "c": 8.91}, "sites": [["Fr", "2c", 0.25, 0.25, 0.3685], ["Eu", "2a", 0.75, 0.25, 0], ["Sb", "2c", 0.25, 0.25, 0.8089]], "relaxed_in": "r²SCAN+rVV10", "starting_structure": "a guess, made by putting other elements into another crystal's structure, with its cell estimated from like compounds, by learned potentials and a fit to DFT's volumes"}, "ground_state": {"method": "r²SCAN+rVV10", "program": "dft", "energy_above_hull_meV_per_atom": 0, "magnetic_order": "ferromagnetic"}, "notes_on_the_results": {"notes": ["By Löwdin's projections, Sb's p orbital along the axis of Vzz holds 1.40 electrons, and the two across it 1.42 each on average. These counts move charge from anions to cations, so they compare only between sites with like neighbours, and to about 0.03 electron. In our tests an imbalance of under 0.2 electron followed the gradient poorly."]}, "run_times": {"this_property": ["r²SCAN+rVV10 single point with electric field gradients (6 atoms, 256 k-points, spin-polarised): 1.9 min on 4 vCPUs (Intel Xeon).", "r²SCAN+rVV10 single point (6 atoms, 256 k-points, spin-polarised): 2.8 min on 4 vCPUs (Intel Xeon).", "Together these used 19 vCPU-minutes."]}}